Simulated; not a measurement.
{"formula": "MgZnSe2", "space_group": "P-4m2", "property": "a dopant's or impurity's charge states, levels and formation energy", "of": {"defect": "Co on Zn's site"}, "series": ["Guests on Zn's site in MgZnSe2 (P-4m2)", "Co on Zn's site in different crystals"], "results": {"r²SCAN+rVV10": {"method": {"name": "r²SCAN+rVV10 supercell at one k-point, searched from several starting structures in PBEsol, corrected for its size, and set against HSE06's band edges, with the energies of the states that are stable or nearly so from a larger supercell of 96 atoms", "program": "VASP 6.6.1 for the supercells and the alignment of the band edges, and our DFT code for the host's permittivities, gap in HSE06 and competing phases, with our own scripts for the search, the relaxations and the size correction", "known_error": "As it's run here, against 45 measured levels of 3d metals on a site (19 in Si or Ge), this method was 0.21 eV off on average, or 17% of the gap (101% at worst), and mostly too high, where guessing mid-gap is 24% off. Any that it didn't find in the gap (8) count as at its edge. That missed our pass mark, since it often mistook the change from one guest to another. As it's run here, 30 levels of 3d metals were 0.19 eV from measured ones on average, or 22% of their mean depth, and mostly too high. Any that it didn't find in the gap (1) count as at its edge. The tests of the method as it's run here weren't blind: the calculation, and our rules for which values count, were refined after results on those cases had been seen, though nothing was fitted to them. With earlier builds and no larger supercell, a blind test passed our mark on 28 levels of Ti to Cu, nearly all in tetrahedral semiconductors, whose depths were 0.18 eV from measured ones on average (21% of the mean depth), though both in gaps of over 3.5 eV were 0.8 eV too high. Formation energies were checked only for 8 interstitial 3d metals in Si, and were 0.43 eV (16%) from measured ones on average, and mostly too low.", "formation_energies": "They are VASP's, all lowered by 0.01 eV, which is our DFT code's difference from it on single points at a charge of 0, each with its own elements. That is because VASP's PAW files here are lighter."}, "values": {"host_band_gap_in_HSE06_eV": 2.94, "stable_charges": [1, 0, -1], "transition_levels": [{"charges": "+1/0", "above_valence_band_eV": 0.22, "below_conduction_band_eV": 2.72}, {"charges": "0/-1", "above_valence_band_eV": 2.67, "below_conduction_band_eV": 0.27}], "formation_energy_with_fermi_level_at_valence_band_top_eV": {"+2": 0.35, "+1": -0.04, "0": 0.17, "-1": 2.85}, "formation_energy_with_fermi_level_in_mid_gap_eV": 0.17, "growth_for_these_energies": {"favours_the_defect": "most", "chemical_potentials_from_elements_at_0_K_eV": {"Co": 0.0, "Zn": -1.02}, "in_equilibrium_with": ["the phases into which the crystal would decompose, in its place", "elemental Co", "solid Co₃Se₄ from the Materials Project", "solid ZnSe from the Materials Project"]}, "unpaired_electrons": {"+1": 4, "0": 3, "-1": 2}, "capture_of_a_carrier": {"charge_before": -1, "captures": "hole", "zero_phonon_line_eV": 2.67, "relaxation_energy_eV": 0.24, "mean_phonon_energy_meV": 30, "huang_rhys_factor": 8.2, "classical_barrier_to_nonradiative_capture_eV": 6.03, "emission_peak_if_radiative_eV": 2.43, "emission_width_at_300_K_eV": 0.28}}, "bader_charges": {"method": "Bader's partition of r²SCAN+rVV10's density in our DFT code, on VASP's structures and spins, in units of e. They are usually much smaller than formal charges.", "by_the_cell's_charge": {"+1": {"guest": 0.92, "atom_that_it_replaces": 0.85, "nearest_neighbours": [{"element": "Se", "count": 4, "mean_charge": -1.13, "in_the_perfect_crystal": -1.25}]}, "0": {"guest": 0.86, "atom_that_it_replaces": 0.85, "nearest_neighbours": [{"element": "Se", "count": 4, "mean_charge": -1.25, "in_the_perfect_crystal": -1.25}]}, "−1": {"guest": 0.54, "atom_that_it_replaces": 0.85, "nearest_neighbours": [{"element": "Se", "count": 4, "mean_charge": -1.31, "in_the_perfect_crystal": -1.25}]}}}, "second_code": {"method": "Our DFT code repeated the stable states in r²SCAN+rVV10 as single points on VASP's structures and spins, with its own PAW files and its own energies of the elements. It then searched each for a lower electronic state, with the spin free and the atoms held. The structures, the band edges, any change in a larger supercell and any hydrogen-like estimate are taken from the first calculation, so those aren't checked.", "levels_above_valence_band": {"(+1/0)": {"VASP_eV": 0.22, "dft_eV": 0.21, "difference_as_percent_of_the_gap": -0.1}, "(0/−1)": {"VASP_eV": 2.67, "dft_eV": 2.69, "difference_as_percent_of_the_gap": 0.5}}, "formation_energy_from_the_elements_in_mid_gap": {"VASP_eV": 1.21, "dft_eV": 1.2, "difference_as_percent": -1.1}, "search_by_charge": {"+1": "It found no state more than 0.05 eV lower.", "0": "It found no state more than 0.05 eV lower.", "−1": "It found no state more than 0.05 eV lower."}}}, "HSE06": {"method": {"name": "HSE06 supercell at one k-point, with the atoms relaxed from where r²SCAN+rVV10 left them after a search in PBEsol, and corrected for its size, with r²SCAN+rVV10's changes of energy in a larger supercell of 96 atoms", "program": "Our DFT code, after the semilocal runs in VASP 6.6.1, with our own scripts for the search, the relaxations and the size correction", "known_error": "As it's run here, against 45 measured levels of 3d metals on a site (19 in Si or Ge), this method was 0.18 eV off on average, or 16% of the gap (101% at worst), where guessing mid-gap is 24% off. Any that it didn't find in the gap (7) count as at its edge. That missed our pass mark, since it often mistook the change from one guest to another. As it's run here, 30 levels of 3d metals were 0.18 eV from measured ones on average, or 21% of their mean depth. Any that it didn't find in the gap (5) count as at its edge. The tests of the method as it's run here weren't blind: the calculation, and our rules for which values count, were refined after results on those cases had been seen, though nothing was fitted to them."}, "values": {"host_band_gap_eV": 2.94, "stable_charges": [0, -1], "transition_levels": [{"charges": "0/-1", "above_valence_band_eV": 2.9, "below_conduction_band_eV": 0.04}]}}, "DD-RSH-CAM": {"method": {"name": "DD-RSH-CAM supercell at one k-point, with the atoms relaxed from where r²SCAN+rVV10 left them after a search in PBEsol, and corrected for its size, with r²SCAN+rVV10's changes of energy in a larger supercell of 96 atoms", "program": "Our DFT code, after the semilocal runs in VASP 6.6.1, with our own scripts for the search, the relaxations and the size correction", "known_error": "As it's run here, against 42 measured levels of 3d metals on a site (19 in Si or Ge), this method was 0.23 eV off on average, or 19% of the gap (89% at worst), where guessing mid-gap is 24% off. Any that it didn't find in the gap (7) count as at its edge. That missed our pass mark, since it often mistook the change from one guest to another. It gave no value for 3 more. As it's run here, 27 levels of 3d metals were 0.44 eV from measured ones on average, or 51% of their mean depth. We count that as a miss. Any that it didn't find in the gap (7) count as at its edge. It gave no value for 3 more, which may be the harder ones. The tests of the method as it's run here weren't blind: the calculation, and our rules for which values count, were refined after results on those cases had been seen, though nothing was fitted to them."}, "values": {"host_band_gap_eV": 3.75, "stable_charges": [0], "transition_levels": []}}}, "agreement": "The functionals r²SCAN+rVV10, HSE06 and DD-RSH-CAM disagree on whether this defect can turn positive (a donor level) or negative (an acceptor level): in r²SCAN+rVV10 it is stable at a charge of +1, 0 and −1; in HSE06 at 0 and −1; in DD-RSH-CAM at 0. A level counts here however deep it is, and needn't dope the crystal. The one level that can be compared is (0/−1): r²SCAN+rVV10 and HSE06 put it 91% and 99% of the way up their gaps, and differ by 8% of the gap. These results aren't independent: the hybrids start from r²SCAN+rVV10's structures and spins, or from each other's, and try no other charge, and r²SCAN+rVV10 takes HSE06's band edges.", "formation_energy_from_the_elements_in_mid_gap": {"about": "The guest comes from its element at 0 K, and any atom that it replaces returns to its own, so no compound limits their chemical potentials. The Fermi level is in the middle of HSE06's gap, and each method has its own lowest charge there. The elements have r²SCAN's structures and magnetic orders in each method, but for weak moments and moves worth under 0.05 eV, and any change that r²SCAN found in a larger supercell is added in each. Unless it's noted otherwise, the r²SCAN and rev-vdW-DF2 values are VASP's, shifted by our DFT code's difference from it on single points in r²SCAN. The HSE06 value comes from the same code and supercells as its levels, with no dispersion forces. The rev-vdW-DF2 value comes from single points in VASP on r²SCAN's structures and spins, at each charge within 0.5 eV of the lowest in r²SCAN. HSE06's and rev-vdW-DF2's formation energies haven't been checked against measurements. HSE06's value rests on elemental Co, and a hybrid is poorly suited to a magnetic metal.", "r²SCAN+rVV10": {"program": "VASP, shifted towards our DFT code", "charge": 0, "energy_eV": 1.2}, "HSE06": {"program": "our DFT code", "charge": 0, "energy_eV": 0.22, "by_charge_with_fermi_level_at_valence_band_top_eV": {"0": 0.22, "−1": 3.12}}, "rev-vdW-DF2": {"program": "VASP, shifted towards our DFT code", "charge": 0, "energy_eV": 1.74}, "agreement": {"on_the_sign": "they agree", "spread_eV": 1.52, "spread_as_percent_of_the_mean_size": 144}}, "explaining_quantities": {"about": "These are for the first supercell, and the charges that came out stable, except those whose energy is only an estimate. Each functional relaxes from the last one's structure, and stops once it's predicted to gain under 8 meV more (16 in r²SCAN, after its first step), so distances may be a few hundredths of an Å off its own minimum, or still the last one's. One k-point can split bonds that should be equal, by as much as 6% for a soft centre in a narrow gap, and so a splitting of that size doesn't show a real distortion. A guest's move off its site may be false too. Orbitals are Kohn–Sham ones at the supercell's one k-point, which misses the band edges, and count from that functional's own valence-band top with no correction for the cell's charge, so they aren't transition levels. The nearest atoms needn't all be bonded.", "host_band_edges_on_r²SCAN+rVV10's_structure_with_the_mean_potentials_aligned": {"r²SCAN+rVV10": {"valence_band_top_eV": 0.0, "conduction_band_bottom_eV": 2.42}, "HSE06": {"valence_band_top_eV": -0.35, "conduction_band_bottom_eV": 2.6}}, "host_static_permittivity_in_r²SCAN_principal_values": [7.8, 8.1, 8.1], "r²SCAN+rVV10": {"moments_and_shares": "within VASP's atomic spheres", "nearest_atoms_of_the_replaced_atom_Å": {"Se": [2.47, 2.47, 2.47, 2.47]}, "by_charge": {"+1": {"nearest_atoms_Å": {"Se": [2.38, 2.38, 2.39, 2.39]}, "guest_off_its_site_Å": 0.01, "largest_move_of_a_host_atom_Å": 0.1, "the_cell's_moment_μB": 4, "moment_on_the_guest_μB": 2.61, "highest_filled_orbital": {"eV": -0.27, "percent_on_the_guest": 4}, "lowest_empty_orbital": {"eV": 0.1, "percent_on_the_guest": 73}}, "0": {"nearest_atoms_Å": {"Se": [2.44, 2.44, 2.44, 2.44]}, "guest_off_its_site_Å": 0.01, "largest_move_of_a_host_atom_Å": 0.03, "the_cell's_moment_μB": 3, "moment_on_the_guest_μB": 2.46, "highest_filled_orbital": {"eV": 0.09, "percent_on_the_guest": 72}, "lowest_empty_orbital": {"eV": 2.12, "percent_on_the_guest": 87}}, "-1": {"nearest_atoms_Å": {"Se": [2.42, 2.45, 2.47, 2.47]}, "guest_off_its_site_Å": 0.13, "largest_move_of_a_host_atom_Å": 0.07, "the_cell's_moment_μB": 2, "moment_on_the_guest_μB": 1.86, "highest_filled_orbital": {"eV": 2.35, "percent_on_the_guest": 89}, "lowest_empty_orbital": {"eV": 3.48, "percent_on_the_guest": 4}}}}, "HSE06": {"moments_and_shares": "Hirshfeld's and Voronoi's, in our DFT code", "nearest_atoms_of_the_replaced_atom_Å": {"Se": [2.47, 2.47, 2.47, 2.47]}, "by_charge": {"0": {"nearest_atoms_Å": {"Se": [2.45, 2.46, 2.46, 2.46]}, "guest_off_its_site_Å": 0.0, "largest_move_of_a_host_atom_Å": 0.01, "the_cell's_moment_μB": 3, "moment_on_the_guest_μB": 2.63, "highest_filled_orbital": {"eV": -0.2, "percent_on_the_guest": 5}, "lowest_empty_orbital": {"eV": 3.39, "percent_on_the_guest": 70}}, "-1": {"nearest_atoms_Å": {"Se": [2.43, 2.47, 2.48, 2.48]}, "guest_off_its_site_Å": 0.13, "largest_move_of_a_host_atom_Å": 0.1, "the_cell's_moment_μB": 2, "moment_on_the_guest_μB": 1.9, "highest_filled_orbital": {"eV": 2.03, "percent_on_the_guest": 75}, "lowest_empty_orbital": {"eV": 4.07, "percent_on_the_guest": 1}}}}, "DD-RSH-CAM": {"moments_and_shares": "Hirshfeld's and Voronoi's, in our DFT code", "nearest_atoms_of_the_replaced_atom_Å": {"Se": [2.48, 2.48, 2.48, 2.48]}, "by_charge": {"0": {"nearest_atoms_Å": {"Se": [2.5, 2.5, 2.5, 2.5]}, "guest_off_its_site_Å": 0.0, "largest_move_of_a_host_atom_Å": 0.03, "the_cell's_moment_μB": 3, "moment_on_the_guest_μB": 2.84, "highest_filled_orbital": {"eV": -0.25, "percent_on_the_guest": 2}, "lowest_empty_orbital": {"eV": 4.8, "percent_on_the_guest": 2}}}}}, "structure": {"host": {"relaxed_in": "r²SCAN+rVV10", "relaxed_by": "our DFT code", "cell": {"a": 4.081, "c": 5.816}, "sites": [["Mg", "1a", 0, 0, 0], ["Zn", "1c", 0.5, 0.5, 0.5], ["Se", "2g", 0, 0.5, 0.2628]], "starting_structure": "an ordered model of a disordered alloy, made by putting other elements into a structure from the Materials Project or the Crystallography Open Database and relaxing it with the learned potential PET-OMat"}, "defect_in_r²SCAN+rVV10": {"supercell_vectors_Å": [[-4.081, -8.161, -5.816], [4.081, -8.161, 5.816], [-8.161, 4.081, 5.816]], "the_16_nearest_atoms_from_the_guest_by_charge_Å": {"+1": [["Se", 1.99, 0.0, -1.3], ["Se", -2.0, 0.0, -1.31], ["Se", 0.0, -2.0, 1.3], ["Se", 0.0, 2.0, 1.31], ["Mg", -2.04, -2.03, 2.91], ["Mg", 2.05, 2.02, 2.91], ["Mg", -2.01, -2.05, -2.92], ["Mg", 2.05, -2.03, 2.91], ["Mg", -2.04, 2.03, 2.92], ["Mg", 2.04, -2.05, -2.91], ["Mg", -2.02, 2.05, -2.92], ["Mg", 2.04, 2.06, -2.91], ["Zn", -4.11, 0.0, 0.05], ["Zn", 4.12, -0.01, 0.04], ["Zn", 0.0, -4.12, -0.05], ["Zn", 0.01, 4.12, -0.04]], "0": [["Se", 0.0, -2.02, 1.36], ["Se", 2.02, 0.0, -1.36], ["Se", 0.0, 2.02, 1.36], ["Se", -2.02, 0.0, -1.37], ["Zn", -4.08, 0.0, -0.01], ["Zn", 4.08, 0.0, -0.01], ["Zn", 0.0, -4.08, -0.01], ["Mg", 2.04, 2.04, 2.9], ["Mg", 2.04, -2.04, 2.89], ["Zn", 0.0, 4.09, -0.01], ["Mg", -2.04, 2.04, 2.9], ["Mg", -2.04, -2.04, 2.89], ["Mg", -2.03, -2.04, -2.91], ["Mg", 2.04, -2.04, -2.9], ["Mg", 2.04, 2.04, -2.9], ["Mg", -2.03, 2.04, -2.91]], "-1": [["Se", 2.02, 0.0, -1.32], ["Se", -2.11, 0.0, -1.24], ["Se", -0.11, 2.0, 1.44], ["Se", -0.11, -2.0, 1.45], ["Mg", 1.96, -2.03, -2.8], ["Mg", 1.97, 2.04, -2.8], ["Zn", 4.02, 0.0, 0.06], ["Mg", -2.15, -2.0, -2.77], ["Mg", -2.14, 2.01, -2.77], ["Zn", -0.08, -4.04, 0.14], ["Zn", -0.11, 4.04, 0.14], ["Mg", 1.91, 2.04, 2.96], ["Mg", 1.91, -2.04, 2.96], ["Zn", -4.16, 0.0, 0.05], ["Mg", -2.11, 2.04, 2.96], ["Mg", -2.11, -2.04, 2.97]]}}}, "notes": {"on all the methods": ["Charges from +3 to −3 were calculated, in a supercell of 48 atoms whose images lie 10.8 Å apart. There, at one mean-value k-point, away from Γ, VASP relaxed 52 defect structures with PBEsol, and then, with r²SCAN+rVV10, the best at each charge that the defect held. A relaxation stops, often at its first step in the second functional, once it is predicted to gain under 4 meV more in the first or 8 meV in the second (16 after its first step), and that gain is counted. One that runs out of steps may have up to 50 meV left. The size correction (after Kumagai and Oba) uses a static permittivity of 7.8 to 8.1 by axis. Of the structures in PBEsol, 16 began from random distortions, at charges of +2, +1, 0 and −1. Where PBEsol left other forms near the best there, the lowest few were relaxed in r²SCAN+rVV10 too. That stage found no clearly lower state that is counted.", "Only the nearest neighbours are listed, so longer bonds may be left out.", "Every value leaves out spin–orbit coupling, which in r²SCAN+rVV10 narrows the host's gap by 0.12 eV (5%).", "The host was relaxed with its symmetry kept. On a coarser k-mesh that both codes took, VASP's gap with the supercell's PAW files differs from our DFT code's in HSE06 by −0.015 eV (−0.5%), and in DD-RSH-CAM by −0.023 eV (−0.6%).", "DD-RSH-CAM's share of exact exchange comes from the electronic permittivity in r²SCAN, and wasn't made self-consistent. Fitted to the screening in the random-phase approximation on r²SCAN's bands, its inverse range is 1.19 Å⁻¹.", "The search can still miss a lower structure. In 91 settled defects of a random sample, twelve further random starting structures at each charge that they held lowered the least energy at some Fermi level by over 0.1 eV in 11, in r²SCAN's first supercell. The median of those falls was 0.4 eV (17% of the gap), and the largest 1.9 eV. Counting unstable charges too, 27 of 424 states fell by over 0.1 eV. This record's values include no such further random structures.", "To scale any error here, 0.1 eV is 3.4% of this crystal's gap in HSE06. The tests and other runs of ours that the methods' notes cite mostly used earlier builds of the programs."], "on r²SCAN+rVV10": ["Aligned by the mean electrostatic potential, HSE06's valence-band top lies 0.35 eV below r²SCAN+rVV10's, and its conduction-band bottom 0.18 eV above r²SCAN+rVV10's, whose gap is 2.42 eV with the supercell's settings. Unless it is said below, a deep level stays put while those edges move, so its depth changes by that edge's shift.", "With r²SCAN+rVV10, VASP also relaxed the states that are stable or nearly so in a larger supercell, of 96 atoms whose images lie 14.2 Å apart, and corrected them likewise. That changed their energies by 0.00 eV at +1, +0.02 eV at 0 and −0.02 eV at −1. The results include those changes, while the structures and the relaxation that follows a capture are the first cell's. Any other charge takes the change of the nearest one that was repeated. Counting from the valence-band top, the first cell alone gave (+1/0) at 0.19 eV; (0/−1) at 2.72 eV.", "At a charge of +1, with four unpaired electrons and 76% of the atoms' spin on one Co, it has 4 Se at 2.39 Å, where Zn had 4 Se at 2.46 Å. At a charge of 0, with three unpaired electrons and 91% of the atoms' spin on one Co, it has 4 Se at 2.44 Å, where Zn had 4 Se at 2.46 Å. At a charge of −1, with two unpaired electrons and 98% of the atoms' spin on one Co, it has 4 Se at 2.42 to 2.47 Å, where Zn had 4 Se at 2.46 Å.", "These energies put the crystal 29 meV per atom above its competing phases of other formulas, which is within the functional's error, so it is taken as level with them, which narrows the chemical potentials' range or fixes them.", "At a charge of −1 the defect can capture a hole from the valence-band top, which frees 2.67 eV. The atoms then move, by 2.1 amu^½ Å in mass-weighted distance, and give 0.24 eV to phonons, so the emission peaks at 2.43 eV. Of that relaxation, 0.13 eV is the correction for the cell's size, mostly for the ions' polarisation beyond it. The motion and its forces are only those within the cell. By the forces that set off that motion, the phonons' mean energy is 30 meV, and so the Huang–Rhys factor is 8.2. That makes the band 0.20 eV wide at half its height in the cold, and 0.28 eV at 300 K. The two states' parabolas cross 6.0 eV up, which is the classical barrier to capture without light. Any error in HSE06's gap passes into these energies. Stiff modes rule the phonons' mean energy, so the Huang–Rhys factor is a lower bound. This isn't the light of a transition within Co's own d or f shells, which wasn't calculated. In our tests of an earlier version of this method in GaN, emission peaks were 0.15 to 0.9 eV too low, or 4 to 26% of its gap.", "Where Co has a partly filled d or f shell, its levels are less sure, since r²SCAN misplaces such a shell.", "With the Fermi level at the valence-band top, the formation energy is 1.38 eV at a charge of +3 and 12.62 eV at −3. By these runs those charges are never stable, and in a larger cell the defect may not keep them.", "With the Fermi level less than 0.04 eV above the valence-band top, or less than 0.09 eV below the conduction-band bottom, its energy is below zero, so it would form until it had pushed the Fermi level back.", "At a charge of +2, where it isn't stable, the last carriers may be the band's own, which only so small a cell holds near the defect. The level (+1/0) lies inside r²SCAN's own valence band, and would leave the gap if it moved with that edge to HSE06's. HSE06 often makes so wide a gap too narrow, by a few tenths of an eV or, in the widest, by over 2 eV, so levels may lie further from one edge or both than is given, and one just inside the true gap may be missed. The edges' error also passes into the formation energies of charged states, and of those with a shallow or localised carrier.", "The chemical potentials rest on energies at 0 K in r²SCAN+rVV10, by our DFT code, of the elements, the host and any competing phases, each relaxed within its symmetry and searched for lower magnetic states in small cells. Those phases were picked from lists of known and predicted crystals by earlier calculations and learned potentials' estimates, so one may have been missed. Unmeasured cells that seem to be only the host with a little of the guest weren't counted."], "on HSE06": ["Our DFT code then relaxed the perfect cell and seven of the defect's structures in HSE06, on the same lattice but without dispersion forces. The perfect cell's atoms moved by up to 0.01 Å, which gained 0.00 eV, and the defect's structures were given the same moves beforehand. The valence-band top and the gap of 2.94 eV are HSE06's by our DFT code for the crystal's own cell, whose atoms were relaxed likewise, but on a k-mesh and with its symmetry kept. That hardly changed the gap.", "At each structure's end our DFT code searched for a lower electronic state, with the net spin free. The atoms were held in that search, so it can miss a state that is lower only once they have moved. At a charge of +3 it found a state 0.25 eV lower, with a net moment of 0.0 μB, which isn't counted, since a carrier is in a band or a wide orbital there, which gains too much by exchange with itself in so small a cell.", "With r²SCAN+rVV10, VASP also relaxed the states that are stable or nearly so in a larger supercell, of 96 atoms whose images lie 14.2 Å apart, and corrected them likewise. That changed their energies by 0.00 eV at +1, +0.02 eV at 0 and −0.02 eV at −1. HSE06 wasn't run in that cell, and its energies at those charges are given the same changes. Any other charge takes the change of the nearest one that was repeated.", "As the Fermi level rises through the gap, the defect's charge goes from 0 to −1. (0/−1) lies 2.90 eV above the valence-band top and 0.04 eV below the conduction-band bottom. No positive state was found to be stable in the gap (though the crossing (+1/0) lies only 0.31 eV inside the valence band).", "Counting from the valence-band top, the study from r²SCAN+rVV10's energies, in the same gap, has (+1/0) at 0.22 eV; (0/−1) at 2.67 eV.", "At a charge of 0, with three unpaired electrons and 88% of the atoms' spin on one Co, it has 4 Se at 2.46 Å, where Zn had 4 Se at 2.47 Å. At a charge of −1, with two unpaired electrons and 94% of the atoms' spin on one Co, it has 4 Se at 2.43 to 2.48 Å, where Zn had 4 Se at 2.47 Å.", "In HSE06 some of the charge is in a band at a charge of +2 and −3, so those are left out.", "The defect's own relaxation in HSE06 gained 0.06 eV at +3, 0.00 eV at +1, 0.00 eV at 0 and 0.01 eV at −1.", "Where Co has a partly filled d or f shell, its levels are less sure, since its starting structures and spins come from semilocal functionals, and a hybrid too can misplace such a shell.", "The level (0/−1) lies so near the conduction-band bottom that the charge −1 may not be stable. HSE06 often makes so wide a gap too narrow, by a few tenths of an eV or, in the widest, by over 2 eV, so levels may lie further from one edge or both than is given, and one just inside the true gap may be missed."], "on DD-RSH-CAM": ["Our DFT code then relaxed the perfect cell and seven of the defect's structures in DD-RSH-CAM, on the same lattice but without dispersion forces. The perfect cell's atoms moved by up to 0.02 Å, which gained 0.04 eV, and the defect's structures were given the same moves beforehand. The valence-band top and the gap of 3.75 eV are DD-RSH-CAM's by our DFT code for the crystal's own cell, whose atoms were relaxed likewise, but on a k-mesh and with its symmetry kept. That widened the gap by 0.01 eV. DD-RSH-CAM's share of exact exchange falls from 100% at short range to 19% at long range, which is the inverse of the crystal's electronic permittivity, and is half way between at 0.4 Å.", "At each structure's end our DFT code searched for a lower electronic state, with the net spin free. The atoms were held in that search, so it can miss a state that is lower only once they have moved. At a charge of +1 it found a state 0.24 eV lower, with a net moment of 2.0 μB, which isn't counted, since a carrier is in a band or a wide orbital there, which gains too much by exchange with itself in so small a cell.", "With r²SCAN+rVV10, VASP also relaxed the states that are stable or nearly so in a larger supercell, of 96 atoms whose images lie 14.2 Å apart, and corrected them likewise. That changed their energies by 0.00 eV at +1, +0.02 eV at 0 and −0.02 eV at −1. DD-RSH-CAM wasn't run in that cell, and its energies at those charges are given the same changes. Any other charge takes the change of the nearest one that was repeated.", "The defect is neutral at every Fermi level, with no level found in the gap. No positive state was found to be stable in the gap (though the crossing (+1/0) lies only 0.40 eV inside the valence band). No negative state was found to be stable in the gap.", "Counting from the valence-band top, the study from r²SCAN+rVV10's energies, in HSE06's gap of 2.9 eV, has (+1/0) at 0.22 eV; (0/−1) at 2.67 eV. That puts (+1/0) 2.72 eV and (0/−1) 0.27 eV below HSE06's conduction-band bottom.", "At a charge of 0, with three unpaired electrons and 95% of the atoms' spin on one Co, it has 4 Se at 2.50 Å, where Zn had 4 Se at 2.47 Å.", "In DD-RSH-CAM some of the charge is in a band at a charge of +3, +2 and −3, so those are left out.", "The defect's own relaxation in DD-RSH-CAM gained 0.08 eV at +1, 0.04 eV at 0 and 0.03 eV at −1.", "Where Co has a partly filled d or f shell, its levels are less sure, since its starting structures and spins come from semilocal functionals, and a hybrid too can misplace such a shell."]}, "run_times": ["HSE06 single point, with a search for lower states, in our DFT code (48 atoms): 342 s on 8 vCPUs (Intel Xeon).", "HSE06 relaxation, with a search for lower states, in our DFT code, 8 runs (48 atoms): 229 to 3,108 s each on 8 vCPUs (AMD EPYC, Intel Xeon).", "HSE06 band edges of the host in our DFT code, 2 runs (4 atoms): 8 s each on 16 vCPUs (AMD EPYC).", "HSE06 relaxation of the host's own cell in our DFT code (4 atoms): 27 s on 8 vCPUs (Intel Xeon).", "DD-RSH-CAM single point, with a search for lower states, in our DFT code (48 atoms): 357 s on 8 vCPUs (AMD EPYC).", "DD-RSH-CAM relaxation, with a search for lower states, in our DFT code, 8 runs (48 atoms): 247 to 7,892 s each on 8 vCPUs (AMD EPYC, Intel Xeon).", "DD-RSH-CAM band edges of the host in our DFT code, 2 runs (4 atoms): 10 to 22 s each on 16 vCPUs (AMD EPYC, Intel Xeon).", "DD-RSH-CAM relaxation of the host's own cell in our DFT code (4 atoms): 16 s on 8 vCPUs (Intel Xeon).", "HSE06 single point of a reference in our DFT code, 2 runs (2 atoms): 23 to 239 s each on 8 vCPUs (AMD EPYC).", "r²SCAN+rVV10 single point, with a search for lower states, in our DFT code, 4 runs (48 atoms): 41 to 289 s each on 8 vCPUs (AMD EPYC, Intel Xeon).", "r²SCAN+rVV10 single point of a reference in our DFT code, 2 runs (2 atoms): 4 to 22 s each on 8 vCPUs (AMD EPYC)."]}